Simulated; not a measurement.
{"formula": "GeAs4Se8", "space_group": "F-43m", "property": "Raman spectrum", "method": {"name": "harmonic modes at Γ, from force constants by displacements in r²SCAN+rVV10, and Born charges and Raman tensors by perturbation theory in r²SCAN, with Placzek's formula for a powder's areas at 532 nm and 300 K, off resonance", "program": "The DFT code, with our own scripts for the modes, their symmetries and their areas", "known_error": "In our tests on 40 insulators, half of 110 measured Raman lines were met within 1.4%, and nine in ten within 7%; the line of largest area was the one that is measured strongest in 8 of 10 crystals (whose spectra we took from memory), and no efficiency was set against a measured one."}, "notes": ["Strongest means of largest area. Widths aren't calculated, and a narrow line may stand taller.", "Only a few kinds of bond are examined in naming a mode's motion, so it may also stretch others."], "caution": "Some of these results are doubtful; see the notes after them.", "structure": {"cell": {"a": 10.975}, "sites": [["Ge", "4a", 0, 0, 0], ["As", "16e", 0.3858, 0.3858, 0.3858], ["Se", "16e", 0.1243, 0.1243, 0.1243], ["Se", "16e", 0.6191, 0.6191, 0.6191]], "relaxed_in": "r²SCAN+rVV10", "starting_structure": "a calculated one from the Open Quantum Materials Database"}, "values": {"lines_allowed_by_symmetry": 12, "strongest_line_cm-1": 85, "strongest_line_percent_of_area": 51, "strongest_line_efficiency_1e-9_per_cm_per_sr": 130000, "total_efficiency_1e-9_per_cm_per_sr": 250000, "lines": [{"frequency_cm-1": 81, "symmetry": "T2", "area_percent_of_strongest": "<1", "kinetic_energy_and_motion": "As 38%, Se 37%, Ge 25%"}, {"frequency_cm-1": 85, "symmetry": "E", "area_percent_of_strongest": 100, "kinetic_energy_and_motion": "As 98%"}, {"frequency_cm-1": 102, "symmetry": "T2", "area_percent_of_strongest": 5, "kinetic_energy_and_motion": "Se 85%, As 15%"}, {"frequency_cm-1": 105, "symmetry": "E", "area_percent_of_strongest": 56, "kinetic_energy_and_motion": "Se 100%"}, {"frequency_cm-1": 142, "symmetry": "E", "area_percent_of_strongest": 10, "kinetic_energy_and_motion": "Se 98%"}, {"frequency_cm-1": 147, "symmetry": "T2", "area_percent_of_strongest": "<1", "kinetic_energy_and_motion": "Se 73%, As 15%"}, {"frequency_cm-1": 163, "symmetry": "A1", "area_percent_of_strongest": 9, "kinetic_energy_and_motion": "Se 79%, As 21%"}, {"frequency_cm-1": 168, "symmetry": "T2", "area_percent_of_strongest": "<1", "kinetic_energy_and_motion": "Se 66%, As 34%"}, {"frequency_cm-1": 217, "symmetry": "A1", "area_percent_of_strongest": 2, "kinetic_energy_and_motion": "Se 100%"}, {"frequency_cm-1": 226, "symmetry": "A1", "area_percent_of_strongest": 9, "kinetic_energy_and_motion": "As 78%, Se 22%"}, {"frequency_cm-1": 240, "symmetry": "T2", "area_percent_of_strongest": "<1", "kinetic_energy_and_motion": "As 61%, Se 38%"}, {"frequency_cm-1": 262, "symmetry": "T2", "area_percent_of_strongest": 2, "kinetic_energy_and_motion": "Ge 55%, Se 38%; stretches Ge–Se"}], "optical_modes_by_where_symmetry_allows_them": {"Raman": "3A1 + 3E", "Raman and infrared": "6T2", "neither Raman nor infrared": "3T1"}, "mean_electronic_permittivity": 13.83}, "ground_state": {"method": "r²SCAN+rVV10", "program": "dft", "energy_above_hull_meV_per_atom": 47, "magnetic_order": "none"}, "notes_on_the_results": {"notes": ["For the three strongest lines, the sites with at least 15% of the kinetic energy are: As (98%) in the E line at 85 cm⁻¹; Se1 (81%) and Se2 (19%) in the E line at 105 cm⁻¹; Se2 (80%) and Se1 (18%) in the E line at 142 cm⁻¹. An element's sites are numbered in the structure's order.", "With a least direct gap of only 1.14 eV in r²SCAN+rVV10, the Raman strengths are rough, and in our test a gap of 1.2 eV gave ZnO the wrong strongest line. They grow fast as a gap narrows, so any error in the gap shows in them, and a laser of 2.33 eV that is near the real gap, or above it, gives other strengths, by resonance.", "Polar modes are given at their transverse frequencies, with only the Raman area that is scattered within about 15 cm⁻¹ of those. Their longitudinal and oblique waves scatter at other frequencies, up to 272 cm⁻¹, and are left out of the lines, the total and the shares.", "A separate calculation of its harmonic spectrum, by frozen waves, found no imaginary mode at its own wavevectors.", "The remaining notes are on the crystal's structure and ground state.", "At its size, the gap in r²SCAN+rVV10 is typically 20 to 40% too narrow, by our tests, and can be under half the real one."]}, "run_times": {"this_property": ["r²SCAN+rVV10 finite-difference Γ-point phonons with their ground state (13 atoms, 4×4×4 k-mesh): 44 s on 16 vCPUs (AMD EPYC).", "r²SCAN DFPT permittivity and Born charges with their ground state (13 atoms, 4×4×4 k-mesh, 6×6×6 k-mesh for the density and further k-points of its own for the field's response): 45 s on 16 vCPUs (AMD EPYC).", "r²SCAN DFPT Raman tensors and χ⁽²⁾ with their ground state (13 atoms, 3×3×3 k-mesh, 6×6×6 k-mesh for the density and further k-points of its own for the field's response): 10 min on 16 vCPUs (Intel Xeon).", "Together these used 3.2 vCPU-hours."]}}